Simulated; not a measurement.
{"fragment": "Cl", "formula": "Cl", "covered_by": "P*, 4 in the cell, or 3.7 a nm²", "face": "Rh(211)", "about": "Part of a network of reactions for the thermal atomic layer deposition of Rh on itself. The slab was cut from the crystal at rev-vdW-DF2's lattice (a = 3.811 Å), and is 8.4 Å thick, with its lowest 50% of atoms held. It has (111) terraces three atoms wide, between (100) steps. In rev-vdW-DF2's tests of this slab with Cl, CO and an adatom, a finer k-mesh than the energies' moved an energy of adsorption by up to 0.02 eV (1.3%), a wider cell (where the site was the same) by 0.006 eV (0.4%), and more held layers by 0.03 eV (1.7%), where the percentages are of those energies' mean size. The clean slab has no moment in rev-vdW-DF2, but r²SCAN+rVV10 has a magnetic state that is 2 meV an atom lower, which isn't used.", "method": "Plane-wave PAW DFT in our DFT code. rev-vdW-DF2 made the structures and vibrations, from starts that learned potentials proposed, and r²SCAN+rVV10, optB88-vdW and RPBE are single points on those structures. optB88-vdW is close kin to rev-vdW-DF2, so their agreement shows little. RPBE has no dispersion, so it binds large fragments too weakly, to the slab and to each other. A star marks what is adsorbed. Energies are electronic, with no zero-point energy unless they say so. PET-MAD ran with D3 dispersion. The slab is Rh72, with its lowest 36 atoms held, in a cell of 1.07 nm² by 22.5 Å, with a dipole correction. Its k-mesh is 2×2 shifted for structures and 3×3 for energies, which are extrapolated from a Gaussian smearing of 0.2 eV. Each energy had a search for lower electronic states. rev-vdW-DF2's also tested for a magnet, and the other methods have spin only where it found one. In a bond or a structure the slab's atoms are marked (s) and the layer's (l), and z is from the slab's highest atom under the layer alone. Atoms count as bonded within 1.22 times the sum of their covalent radii plus 0.1 Å, and hollows of different stacking aren't told apart. Wavenumbers are with the slab held still, so by the reduced mass the stretch of a bond to one of its atoms is too low, by up to about half where that atom is much the lighter. The layer is held still too, so the stretch of a heavy atom's bond to one of its light atoms can be several times too low. The layer serves as the surface. Its atoms stay near their places in the lowest arrangement found in which all touch the slab, and none of the slab's moves by over about 1.8 Å. Each energy is taken against that layer alone. Whatever the equation names is added to the whole layer. Whether such a layer would form, or last at a process's temperature, isn't tested here.", "the_layer_alone_in_rev-vdW-DF2": {"copies_by_their_bonds": {"P to 5 Rh": 3, "P to 3 Rh": 1}}, "known_errors": ["Against 9 binding energies of H, O and small molecules on Ru, Rh and Ir, derived from measurements, the mean absolute error was 0.33 eV (29% of the mean size) in rev-vdW-DF2, 0.49 (43%) in r²SCAN+rVV10, 0.33 (29%) in optB88-vdW and 0.29 (25%) in RPBE. In rev-vdW-DF2, all of them were too strong. RPBE's error is mostly that of NH₃ and two alkanes, which it binds too weakly or not at all. In rev-vdW-DF2, 7 differences between them of over 0.2 eV (0.61 on average) were 25% off, and 100% had the right sign. So rev-vdW-DF2 missed our pass mark (0.2 eV and 25%, with differences under 50% off and 85% right in sign). Trends between faces are barely tested. No measured case had a halogen, a precursor or a large ligand, or was on Mo or a compound.", "That check is of clean faces. Among spectators only two values were checked, water's binding among O on Ru and CO's barrier to burning among O on Rh (with 0.44 of a layer, against the measured 0.5), and the mean absolute error was 0.18 eV (20% of the mean size) in rev-vdW-DF2, 0.33 (37%) in r²SCAN+rVV10, 0.18 (21%) in optB88-vdW and 0.27 (30%) in RPBE. These are too few for a pass.", "A lower arrangement may exist. A fragment that is no step's reactant has seldom had such a start.", "Of 161 random states and tops on covered faces, a search twice as long from another seed found one lower by over 0.1 eV for 29 (18%), by 1.12 eV at most, and only a higher one for 25. It found one for 1 of the 2 that had none.", "In 14 random cases with no spin in the narrower cells, VASP's r²SCAN+rVV10 gave the saddles' heights over their two ends within 0.008 eV of this program's on average (1.0% of their mean size), and 0.04 eV at worst."], "search": "The learned potential PET-MAD relaxed 32 starts. Another learned potential relaxed the lowest again, with more starts. DFT relaxed 4 of the proposed structures.", "reaction": "Cl(g) → Cl*", "its_energy_eV": {"covered": {"rev-vdW-DF2": -3.6, "r²SCAN+rVV10": -3.74, "optB88-vdW": -3.54, "RPBE": -3.05, "range": "0.69 eV, 20% of their mean size (0.20 eV without RPBE)", "signs": "agree"}, "clean": {"rev-vdW-DF2": -3.88, "r²SCAN+rVV10": -4.05, "optB88-vdW": -3.84, "RPBE": -3.4}}, "rise_from_the_clean_face_eV": {"rev-vdW-DF2": 0.28, "r²SCAN+rVV10": 0.31, "optB88-vdW": 0.29, "RPBE": 0.35, "range": "0.07 eV, 23% of their mean size (0.03 eV without RPBE)", "signs": "agree"}, "in_rev-vdW-DF2": {"bonded": "Cl to 2 Rh", "bonded_on_the_clean_face": "Cl to 2 Rh", "bonds_to_the_slab_Å": {"Cl1–Rh(s)": [2.37, 2.37]}, "bader_charge_e": -0.39, "work_function_eV": {"the_layer_alone": 5.29, "with_it": 5.41}, "wavenumbers_cm-1": "52 169 258", "structure_Å": "Cl1 0.00 0.00 1.88; Rh(s) 1.30 -0.54 -0.02; Rh(s) -0.82 1.16 -0.01"}, "run_times": ["a search for a fragment's layers with the learned potential PET-MAD (97 atoms): 4,786 s on 16 vCPUs (AMD EPYC).", "anneals by molecular dynamics, and relaxations with a learned potential, and not DFT (76 atoms): 78 s on one shared H100.", "relaxations with a learned potential, and not DFT, 2 runs (76 to 77 atoms): 1 to 4 s each on one shared H100.", "rev-vdW-DF2 relaxation of a slab in our DFT code, 8 runs (76 to 77 atoms): 56 to 168 s each on 16 vCPUs (AMD EPYC, Intel Xeon).", "rev-vdW-DF2 single point on a slab in our DFT code, with a search for lower electronic states, 4 runs (76 to 77 atoms): 25 to 549 s each on 16 vCPUs (AMD EPYC, Intel Xeon).", "a search for a fragment's poses with the learned potential PET-MAD (77 atoms): 80 s on 16 vCPUs (Intel Xeon).", "r²SCAN+rVV10 single point on a slab in our DFT code, with a search for lower electronic states, 2 runs (76 to 77 atoms): 221 to 401 s each on 16 vCPUs (Intel Xeon).", "optB88-vdW single point on a slab in our DFT code, with a search for lower electronic states, 2 runs (76 to 77 atoms): 37 to 144 s each on 16 vCPUs (AMD EPYC, Intel Xeon).", "RPBE single point on a slab in our DFT code, with a search for lower electronic states, 2 runs (76 to 77 atoms): 44 to 78 s each on 16 vCPUs (AMD EPYC, Intel Xeon).", "rev-vdW-DF2 force constants of an adsorbate by finite differences in our DFT code (77 atoms): 107 s on 16 vCPUs (Intel Xeon)."]}